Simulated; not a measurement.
{"formula": "Tl3Pu2SbSe6", "space_group": "C2/m", "property": "magnetic ground state among collinear orders", "method": {"name": "r²SCAN+rVV10", "program": "dft", "known_error": "On compounds of Ce, Yb and the actinides in our tests, it told rightly whether a magnet has a net moment or is an antiferromagnet in 29 of 41, and gave moments to 30 of 43 that have no magnetic order."}, "notes": ["The moments are spins alone, and a site's is that within a sphere whose radius is about 0.4 of its atom's shortest bond.", "A label such as Se2 counts that element's sites, in the structure's order.", "The values with spin–orbit coupling rest on a further run, with no atom moved and the spins started along c. All the others leave it out. A small change in an actinide's spin doesn't show that the coupling matters little.", "A partly filled 5f shell has several states in r²SCAN, and a calculation can end in one that is up to 0.1 eV per atom above the lowest, with another gap and another ranking of the magnetic orders.", "The moments on plutonium are the spins alone, without the orbital moment, which opposes the spin and is usually as large or larger. The real moments on plutonium, and their order, may be quite different, or they may vanish. With five 5f electrons plutonium's real moment is about 1 μB at most, and with six it is zero, so a larger spin here doesn't mean a larger real moment.", "The fillings of the 5f orbitals in these states weren't compared, so some of the difference between them may not be a coupling of the spins.", "r²SCAN puts the filled 5f levels of plutonium too high and the empty ones too low, so the real gap may be much wider than r²SCAN's.", "The ground state's band edges weren't searched for again with spin–orbit coupling, so its gap with that may be too wide. The ground state's two gaps alone don't show whether spin–orbit coupling has inverted the bands.", "With spin–orbit coupling a gap in r²SCAN+rVV10 is usually too narrow, unless the bands are inverted, so it needn't be nearer the real one than the gap without."], "caution": "Some of these results are doubtful; see the notes after them.", "structure": {"cell": {"a": 7.3, "b": 12.817, "c": 7.94, "beta": 108.24}, "sites": [["Tl", "2a", 0, 0, 0], ["Tl", "4g", 0, 0.3301, 0], ["Pu", "4h", 0, 0.1661, 0.5], ["Sb", "2d", 0, 0.5, 0.5], ["Se", "4i", 0.2402, 0, 0.7116], ["Se", "8j", 0.2337, 0.3359, 0.7076]], "relaxed_in": "r²SCAN+rVV10", "starting_structure": "a calculated one from the Alexandria database"}, "values": {"magnetic_order": "antiferromagnetic", "kind_of_order_is_decided_in_this_method": true, "net_moment_μB_per_formula_unit": 0.0, "site_moments_μB": {"Pu": [4.83, -4.83], "Se2": [0.05, -0.05]}, "with_spin_orbit": {"sizes_of_spin_moments_μB": {"Pu": 4.64}}, "without_it_on_the_same_k_points": {"sizes_of_spin_moments_μB": {"Pu": 4.83}}, "list_of_orders": [{"order": "spins opposed in none of the Pu–Pu pairs at 4.19 Å, half at 4.25 Å and all at 7.94 Å", "energy_meV_per_magnetic_atom": -31}, {"order": "spins opposed in none of the Pu–Pu pairs at 4.19 Å, half at 4.25 Å and none at 7.94 Å", "energy_meV_per_magnetic_atom": -31}, {"order": "spins opposed in none of the Pu–Pu pairs at 4.19 Å, all at 4.25 Å and all at 7.94 Å", "energy_meV_per_magnetic_atom": -31}, {"order": "spins opposed in all of the Pu–Pu pairs at 4.19 Å, half at 4.25 Å and none at 7.94 Å", "energy_meV_per_magnetic_atom": -31}, {"order": "the ground state's order (spins opposed in all of the Pu–Pu pairs at 4.19 Å, none at 4.25 Å and all at 7.94 Å)", "energy_meV_per_magnetic_atom": -22}, {"order": "parallel spins", "energy_meV_per_magnetic_atom": 0}]}, "ground_state": {"method": "r²SCAN+rVV10", "program": "dft", "energy_above_hull_meV_per_atom": 4}, "notes_on_the_results": {"notes": ["By their coarse meshes of k-points, the list's energies can be several meV off.", "Spins are parallel out to 4.24 Å, and opposed in all of the Pu–Pu pairs at 4.26 Å.", "This is the lowest state found from 12 collinear starts. The list's distances and energies, per Pu, are from rougher runs with fewer k-points, on the structure relaxed from parallel spins. With the two compared states relaxed and with the full k-points, this state lies 39 meV per Pu below parallel spins. The order that is lowest in the list has no final run to set against this one, so the pattern of the opposed spins is in doubt. The list leaves out further states, from −30 up."]}}